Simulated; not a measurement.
{"formula": "K2Hg3Sn2S8", "space_group": "Aea2", "property": "effective masses", "method": {"name": "r²SCAN+rVV10 without spin–orbit coupling or phonons, as the bare bands' conductivity masses, averaged over each edge's carriers at 300 K", "program": "The DFT code and BoltzTraP2 26.3.1", "known_error": "In our tests against HSE06 with spin–orbit coupling, r²SCAN's mean masses were 8% off for the electrons of 12 semiconductors and 13% off for the holes of nine, which were mostly too light."}, "notes": ["A carrier's mass is the harmonic mean over directions.", "The distance to the next band is the least at one k-point, among the states within 0.1 eV of the edge.", "Coordinates of k are in the reciprocal axes of the conventional cell.", "The remaining notes are on the crystal's structure and ground state.", "The gap in r²SCAN+rVV10 is typically 20 to 30% too narrow, by our tests."], "values": {"electron_mass_mₑ": 0.37, "electron_masses_by_direction_mₑ": {"along a": 0.31, "along b": 0.32, "along c": 0.61}, "electron_density_of_states_mass_mₑ": 0.38, "effective_density_of_conduction_states_at_300_K_per_cm3": 5.9e+18, "conduction_bottom_at": "Γ", "distance_to_the_next_conduction_band_eV": 0.52, "hole_mass_mₑ": 0.97, "hole_masses_by_direction_mₑ": {"along b": 0.73, "along a": 1.1, "along c": 1.2}, "hole_density_of_states_mass_mₑ": 0.92, "effective_density_of_valence_states_at_300_K_per_cm3": 2.2e+19, "valence_top_at": "zone-boundary point k = (0, 1, 0)", "distance_to_the_next_valence_band_eV": 0.0}, "structure": {"cell": {"a": 19.596, "b": 9.959, "c": 8.32}, "sites": [["K", "8b", 0.1203, 0.213, 0], ["Hg", "4a", 0, 0, 0.3497], ["Hg", "8b", 0.2448, 0.4648, 0.1837], ["Sn", "8b", 0.1315, 0.2188, 0.5017], ["S", "8b", 0.0275, 0.2308, 0.3432], ["S", "8b", 0.124, 0.0163, 0.6608], ["S", "8b", 0.1331, 0.4212, 0.6614], ["S", "8b", 0.2308, 0.2158, 0.343]], "relaxed_in": "r²SCAN+rVV10", "starting_structure": "a measured one from the Crystallography Open Database"}, "ground_state": {"method": "r²SCAN+rVV10", "program": "dft", "energy_above_hull_meV_per_atom": 1, "magnetic_order": "none"}, "run_times": {"this_property": ["r²SCAN+rVV10 single point with band energies, 6 runs (30 atoms, 16 k-points): from 23 s (bands at 26 k-points) to 3.4 min (bands at 320 k-points) on 16 vCPUs (AMD EPYC), summing to 13 min.", "BoltzTraP2, band interpolation and Boltzmann transport (30 atoms, 6 bands, 467 irreducible k-points): 10 s on 4 vCPUs (AMD EPYC).", "Together these used 3.4 vCPU-hours."]}}